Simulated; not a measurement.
{"formula": "MgZnSe2", "space_group": "P-4m2", "property": "a dopant's or impurity's charge states, levels and formation energy", "of": {"defect": "N on Se's site"}, "series": ["Guests on Se's site in MgZnSe2 (P-4m2)", "N on Se's site in different crystals"], "results": {"r²SCAN+rVV10": {"method": {"name": "r²SCAN+rVV10 supercell at one k-point, searched from several starting structures in PBEsol, corrected for its size, and set against HSE06's band edges, with the energies of the states that are stable or nearly so from a larger supercell of 96 atoms", "program": "VASP 6.6.1 for the supercells and the alignment of the band edges, and our DFT code for the host's permittivities, gap in HSE06 and competing phases, with our own scripts for the search, the relaxations and the size correction", "known_error": "As it's run here, 23 levels of single acceptors were 0.20 eV from measured ones on average, or 48% of their mean depth, and mostly too deep. It gave no value for 1 more, which may be the harder ones. The tests of the method as it's run here weren't blind: the calculation, and our rules for which values count, were refined after results on those cases had been seen, though nothing was fitted to them. With earlier builds and no larger supercell, a blind test missed our pass mark on 15 acceptors, whose depths were 0.20 eV from measured ones on average (75% of the mean depth), and mostly too large. Localised holes have come out as much as 0.8 eV too deep, which for Zn in Ga₂O₃ was 108% of the measured depth. Formation energies were checked only for 8 interstitial 3d metals in Si, and were 0.43 eV (16%) from measured ones on average, and mostly too low.", "formation_energies": "They are VASP's, all raised by 0.12 eV, which is our DFT code's difference from it on single points at a charge of −1, each with its own elements. That is because VASP's PAW files here are lighter."}, "values": {"host_band_gap_in_HSE06_eV": 2.94, "stable_charges": [0, -1], "further_charges_may_be_stable": true, "transition_levels": [{"charges": "0/-1", "rests_on": "the carrier's orbital in the distorted cell without it, which avoids self-interaction", "above_valence_band_eV": 0.53, "below_conduction_band_eV": 2.41, "kind": "hole localised at the defect"}], "formation_energy_with_fermi_level_at_valence_band_top_eV": {"+3": 2.96, "+2": 2.79, "+1": 2.73, "0": 2.71, "-1": 3.24}, "formation_energy_with_fermi_level_in_mid_gap_eV": 1.77, "growth_for_these_energies": {"favours_the_defect": "most", "chemical_potentials_from_elements_at_0_K_eV": {"N": -1.03, "Se": -1.66}, "in_equilibrium_with": ["the phases into which the crystal would decompose, in its place", "N₂ gas at 1000 K and 1 bar", "elemental Zn", "solid ZnSe from the Materials Project"]}, "unpaired_electrons": {"0": 1, "-1": 0}}, "bader_charges": {"method": "Bader's partition of r²SCAN+rVV10's density in our DFT code, on VASP's structures and spins, in units of e. They are usually much smaller than formal charges.", "by_the_cell's_charge": {"−1": {"guest": -1.89, "atom_that_it_replaces": -1.25, "nearest_neighbours": [{"element": "Mg", "count": 2, "mean_charge": 1.66, "in_the_perfect_crystal": 1.65}, {"element": "Zn", "count": 2, "mean_charge": 0.92, "in_the_perfect_crystal": 0.85}]}}}, "second_code": {"method": "Our DFT code repeated the stable states in r²SCAN+rVV10 as single points on VASP's structures and spins, with its own PAW files and its own energies of the elements. It then searched each for a lower electronic state, with the spin free and the atoms held. The structures, the band edges, any change in a larger supercell and any hydrogen-like estimate are taken from the first calculation, so those aren't checked. For a localised carrier only the closed shell at its structure was repeated, since its energy is taken from that.", "levels_above_valence_band": {"(0/−1)": {"VASP_eV": 0.53, "dft_eV": 0.52, "difference_as_percent_of_the_gap": -0.4}}, "formation_energy_from_the_elements_in_mid_gap": {"VASP_eV": 2.28, "dft_eV": 2.4, "difference_as_percent": 5.0}, "search_by_charge": {"−1": "It found no state more than 0.05 eV lower."}}}, "HSE06": {"method": {"name": "HSE06 supercell at one k-point, with the atoms relaxed from where r²SCAN+rVV10 left them after a search in PBEsol, and corrected for its size, with r²SCAN+rVV10's changes of energy in a larger supercell of 96 atoms", "program": "Our DFT code, after the semilocal runs in VASP 6.6.1, with our own scripts for the search, the relaxations and the size correction", "known_error": "As it's run here, 22 levels of single acceptors were 0.12 eV from measured ones on average, or 29% of their mean depth. It gave no value for 2 more, which may be the harder ones. The tests of the method as it's run here weren't blind: the calculation, and our rules for which values count, were refined after results on those cases had been seen, though nothing was fitted to them. It usually binds a localised hole less deeply than the study in r²SCAN does."}, "values": {"host_band_gap_eV": 2.94, "stable_charges": [1, -1], "further_charges_may_be_stable": true, "transition_levels": [{"charges": "+1/-1", "above_valence_band_eV": 0.39, "below_conduction_band_eV": 2.55}]}}, "DD-RSH-CAM": {"method": {"name": "DD-RSH-CAM supercell at one k-point, with the atoms relaxed from where r²SCAN+rVV10 left them after a search in PBEsol, and corrected for its size, with r²SCAN+rVV10's changes of energy in a larger supercell of 96 atoms", "program": "Our DFT code, after the semilocal runs in VASP 6.6.1, with our own scripts for the search, the relaxations and the size correction", "known_error": "As it's run here, 20 levels of single acceptors were 0.53 eV from measured ones on average, or 122% of their mean depth, and mostly too deep. We count that as a miss. It gave no value for 4 more, which may be the harder ones. The tests of the method as it's run here weren't blind: the calculation, and our rules for which values count, were refined after results on those cases had been seen, though nothing was fitted to them. Localised holes have come out over 1 eV too deep, which for Li in MgO is over 150% of the measured depth."}, "values": {"host_band_gap_eV": 3.75, "stable_charges": [3, 1, 0, -1], "further_charges_may_be_stable": true, "transition_levels": [{"charges": "+3/+1", "above_valence_band_eV": 0.36, "below_conduction_band_eV": 3.4}, {"charges": "+1/0", "above_valence_band_eV": 0.61, "below_conduction_band_eV": 3.15}, {"charges": "0/-1", "above_valence_band_eV": 0.95, "below_conduction_band_eV": 2.8}], "capture_of_a_carrier": {"charge_before": 0, "captures": "electron", "zero_phonon_line_eV": 2.8, "relaxation_energy_eV": 2.23, "mean_phonon_energy_meV": null, "huang_rhys_factor": null, "classical_barrier_to_nonradiative_capture_eV": null, "emission_peak_if_radiative_eV": null, "emission_width_at_300_K_eV": null}}}}, "agreement": "The functionals r²SCAN+rVV10, HSE06 and DD-RSH-CAM agree that this defect can turn negative (an acceptor level), but not on whether it can also turn positive (a donor level): in r²SCAN+rVV10 it is stable at a charge of 0 and −1; in HSE06 at +1 and −1; in DD-RSH-CAM at +3, +1, 0 and −1. A level counts here however deep it is, and needn't dope the crystal. Further charges may be stable in each. The one level that can be compared is (0/−1): r²SCAN+rVV10 and DD-RSH-CAM put it 18% and 25% of the way up their gaps, and differ by 7% of the gap. These results aren't independent: the hybrids start from r²SCAN+rVV10's structures and spins, or from each other's, and try no other charge, and r²SCAN+rVV10 takes HSE06's band edges.", "formation_energy_from_the_elements_in_mid_gap": {"about": "The guest comes from its element at 0 K, and any atom that it replaces returns to its own, so no compound limits their chemical potentials. The Fermi level is in the middle of HSE06's gap, and each method has its own lowest charge there. The elements have r²SCAN's structures and magnetic orders in each method, but for weak moments and moves worth under 0.05 eV, and any change that r²SCAN found in a larger supercell is added in each. Unless it's noted otherwise, the r²SCAN and rev-vdW-DF2 values are VASP's, shifted by our DFT code's difference from it on single points in r²SCAN. The HSE06 value comes from the same code and supercells as its levels, with no dispersion forces. The rev-vdW-DF2 value comes from single points in VASP on r²SCAN's structures and spins, at each charge within 0.5 eV of the lowest in r²SCAN. HSE06's and rev-vdW-DF2's formation energies haven't been checked against measurements.", "r²SCAN+rVV10": {"program": "VASP, shifted towards our DFT code", "charge": -1, "energy_eV": 2.4}, "HSE06": {"program": "our DFT code", "charge": -1, "energy_eV": 2.65, "by_charge_with_fermi_level_at_valence_band_top_eV": {"+1": 3.35, "−1": 4.12}}, "rev-vdW-DF2": {"program": "VASP, shifted towards our DFT code", "charge": -1, "energy_eV": 1.94}, "agreement": {"on_the_sign": "they agree", "spread_eV": 0.71, "spread_as_percent_of_the_mean_size": 30}}, "explaining_quantities": {"about": "These are for the first supercell, and the charges that came out stable, except those whose energy is only an estimate. Each functional relaxes from the last one's structure, and stops once it's predicted to gain under 8 meV more (16 in r²SCAN, after its first step), so distances may be a few hundredths of an Å off its own minimum, or still the last one's. One k-point can split bonds that should be equal, by as much as 6% for a soft centre in a narrow gap, and so a splitting of that size doesn't show a real distortion. A guest's move off its site may be false too. Orbitals are Kohn–Sham ones at the supercell's one k-point, which misses the band edges, and count from that functional's own valence-band top with no correction for the cell's charge, so they aren't transition levels. The nearest atoms needn't all be bonded.", "host_band_edges_on_r²SCAN+rVV10's_structure_with_the_mean_potentials_aligned": {"r²SCAN+rVV10": {"valence_band_top_eV": 0.0, "conduction_band_bottom_eV": 2.42}, "HSE06": {"valence_band_top_eV": -0.35, "conduction_band_bottom_eV": 2.6}}, "host_static_permittivity_in_r²SCAN_principal_values": [7.8, 8.1, 8.1], "r²SCAN+rVV10": {"moments_and_shares": "within VASP's atomic spheres", "nearest_atoms_of_the_replaced_atom_Å": {"Zn": [2.47, 2.47], "Mg": [2.55, 2.55]}, "by_charge": {"0": {"nearest_atoms_Å": {"Zn": [1.98, 1.99], "Mg": [2.13, 2.15]}, "guest_off_its_site_Å": 0.03, "largest_move_of_a_host_atom_Å": 0.47, "percent_of_the_trapped_carrier_on_the_guest": 44}, "-1": {"no_atom_moved_in_this_functional": true, "nearest_atoms_Å": {"Zn": [1.96, 1.96], "Mg": [2.03, 2.03]}, "guest_off_its_site_Å": 0.06, "largest_move_of_a_host_atom_Å": 0.54, "the_cell's_moment_μB": 0, "highest_filled_orbital": {"eV": -0.05, "percent_on_the_guest": 20}, "lowest_empty_orbital": {"eV": 3.3, "percent_on_the_guest": 4}}}}, "HSE06": {"moments_and_shares": "Hirshfeld's and Voronoi's, in our DFT code", "nearest_atoms_of_the_replaced_atom_Å": {"Zn": [2.47, 2.47], "Mg": [2.54, 2.54]}, "by_charge": {"+1": {"nearest_atoms_Å": {"Se": [1.98], "Zn": [2.01], "Mg": [2.04, 2.06]}, "guest_off_its_site_Å": 1.26, "largest_move_of_a_host_atom_Å": 1.17, "the_cell's_moment_μB": 0, "highest_filled_orbital": {"eV": 0.05, "percent_on_the_guest": 19}, "lowest_empty_orbital": {"eV": 3.3, "percent_on_the_guest": 12}}, "-1": {"no_atom_moved_in_this_functional": true, "nearest_atoms_Å": {"Zn": [1.96, 1.97], "Mg": [2.03, 2.03]}, "guest_off_its_site_Å": 0.06, "largest_move_of_a_host_atom_Å": 0.54, "the_cell's_moment_μB": 0, "highest_filled_orbital": {"eV": -0.12, "percent_on_the_guest": 11}, "lowest_empty_orbital": {"eV": 3.88, "percent_on_the_guest": 3}}}}, "DD-RSH-CAM": {"moments_and_shares": "Hirshfeld's and Voronoi's, in our DFT code", "nearest_atoms_of_the_replaced_atom_Å": {"Zn": [2.48, 2.48], "Mg": [2.54, 2.54]}, "by_charge": {"+3": {"nearest_atoms_Å": {"Se": [1.84], "Mg": [2.03, 2.1], "Zn": [2.05]}, "guest_off_its_site_Å": 1.09, "largest_move_of_a_host_atom_Å": 1.7, "the_cell's_moment_μB": 0, "highest_filled_orbital": {"eV": -0.05, "percent_on_the_guest": 10}, "lowest_empty_orbital": {"eV": 3.23, "percent_on_the_guest": 4}}, "+1": {"nearest_atoms_Å": {"Se": [1.96], "Zn": [2.02], "Mg": [2.04, 2.05]}, "guest_off_its_site_Å": 1.25, "largest_move_of_a_host_atom_Å": 1.18, "the_cell's_moment_μB": 0, "highest_filled_orbital": {"eV": 0.07, "percent_on_the_guest": 16}, "lowest_empty_orbital": {"eV": 4.02, "percent_on_the_guest": 12}}, "0": {"nearest_atoms_Å": {"Zn": [1.95], "Mg": [2.02, 2.02], "Se": [3.65]}, "guest_off_its_site_Å": 0.6, "largest_move_of_a_host_atom_Å": 0.6, "the_cell's_moment_μB": 1, "moment_on_the_guest_μB": 0.84, "highest_filled_orbital": {"eV": -0.18, "percent_on_the_guest": 1}, "lowest_empty_orbital": {"eV": 3.44, "percent_on_the_guest": 56}}, "-1": {"no_atom_moved_in_this_functional": true, "nearest_atoms_Å": {"Zn": [1.97, 1.97], "Mg": [2.02, 2.02]}, "guest_off_its_site_Å": 0.06, "largest_move_of_a_host_atom_Å": 0.54, "the_cell's_moment_μB": 0, "highest_filled_orbital": {"eV": -0.12, "percent_on_the_guest": 7}, "lowest_empty_orbital": {"eV": 4.69, "percent_on_the_guest": 3}}}}}, "structure": {"host": {"relaxed_in": "r²SCAN+rVV10", "relaxed_by": "our DFT code", "cell": {"a": 4.081, "c": 5.816}, "sites": [["Mg", "1a", 0, 0, 0], ["Zn", "1c", 0.5, 0.5, 0.5], ["Se", "2g", 0, 0.5, 0.2628]], "starting_structure": "an ordered model of a disordered alloy, made by putting other elements into a structure from the Materials Project or the Crystallography Open Database and relaxing it with the learned potential PET-OMat"}, "defect_in_r²SCAN+rVV10": {"supercell_vectors_Å": [[-4.081, -8.161, -5.816], [4.081, -8.161, 5.816], [-8.161, 4.081, 5.816]], "the_16_nearest_atoms_from_the_guest_by_charge_Å": {"0": [["Zn", 1.63, 0.01, 1.13], ["Zn", -1.64, 0.02, 1.13], ["Mg", 0.01, -1.67, -1.32], ["Mg", 0.0, 1.7, -1.31], ["Se", -2.01, -1.96, 2.66], ["Se", 1.98, -1.98, 2.68], ["Se", 1.99, 2.0, 2.67], ["Se", -2.01, 1.98, 2.67], ["Se", 3.95, -0.02, -0.03], ["Se", -3.97, 0.03, 0.01], ["Se", 0.0, -3.97, -0.05], ["Se", 0.03, 4.0, -0.04], ["Se", 1.97, 2.01, -2.98], ["Se", -1.97, -1.99, -3.01], ["Se", 1.98, -2.0, -3.0], ["Se", -1.97, 2.02, -3.01]], "-1": [["Zn", 1.59, -0.01, 1.15], ["Zn", -1.6, 0.0, 1.13], ["Mg", 0.0, 1.68, -1.14], ["Mg", 0.01, -1.68, -1.15], ["Se", 1.99, 1.97, 2.75], ["Se", -2.01, -1.97, 2.74], ["Se", -2.01, 1.97, 2.75], ["Se", 1.99, -1.98, 2.76], ["Se", 3.96, -0.02, 0.06], ["Se", -3.98, 0.02, 0.11], ["Se", 0.0, -4.03, 0.03], ["Se", 1.96, 2.02, -2.89], ["Se", 0.03, 4.03, 0.04], ["Se", -1.96, -2.01, -2.9], ["Se", -1.96, 2.03, -2.9], ["Se", 1.97, -2.02, -2.9]]}}}, "notes": {"on all the methods": ["Charges from +3 to −1 were calculated, in a supercell of 48 atoms whose images lie 10.8 Å apart. There, at one mean-value k-point, away from Γ, VASP relaxed 88 defect structures with PBEsol, and then, with r²SCAN+rVV10, the best at each charge that the defect held. A relaxation stops, often at its first step in the second functional, once it is predicted to gain under 4 meV more in the first or 8 meV in the second (16 after its first step), and that gain is counted. One that runs out of steps may have up to 50 meV left. The size correction (after Kumagai and Oba) uses a static permittivity of 7.8 to 8.1 by axis. Of the structures in PBEsol, 52 began from random distortions, at charges of +3, +2, +1, 0 and −1, and 23 of these came to no usable end. Where PBEsol left other forms near the best there, the lowest few were relaxed in r²SCAN+rVV10 too. Last, six in PBEsol began from the best structure of a nearby charge. That stage, with its finds carried to nearby charges, lowered the first supercell's own state by 0.25 eV at 0. Since the first supercell's size can decide between close structures, one more of them, at a charge of +1, was relaxed in r²SCAN+rVV10 in a larger one too. No clearly lower state came of that.", "Only the nearest neighbours are listed, so longer bonds may be left out.", "Every value leaves out spin–orbit coupling, which in r²SCAN+rVV10 narrows the host's gap by 0.12 eV (5%).", "The host was relaxed with its symmetry kept. On a coarser k-mesh that both codes took, VASP's gap with the supercell's PAW files differs from our DFT code's in HSE06 by −0.015 eV (−0.5%), and in DD-RSH-CAM by −0.023 eV (−0.6%).", "DD-RSH-CAM's share of exact exchange comes from the electronic permittivity in r²SCAN, and wasn't made self-consistent. Fitted to the screening in the random-phase approximation on r²SCAN's bands, its inverse range is 1.19 Å⁻¹.", "The search can still miss a lower structure. In 91 settled defects of a random sample, twelve further random starting structures at each charge that they held lowered the least energy at some Fermi level by over 0.1 eV in 11, in r²SCAN's first supercell. The median of those falls was 0.4 eV (17% of the gap), and the largest 1.9 eV. Counting unstable charges too, 27 of 424 states fell by over 0.1 eV. This record's values include no such further random structures.", "At a charge of 0, the stage with random starts replaced the search's earlier state, for a gain of under 0.5 eV. That earlier state didn't go on to any larger supercell or hybrid, where it could be the lower. ", "To scale any error here, 0.1 eV is 3.4% of this crystal's gap in HSE06. The tests and other runs of ours that the methods' notes cite mostly used earlier builds of the programs."], "on r²SCAN+rVV10": ["Aligned by the mean electrostatic potential, HSE06's valence-band top lies 0.35 eV below r²SCAN+rVV10's, and its conduction-band bottom 0.17 eV above r²SCAN+rVV10's, whose gap is 2.42 eV with the supercell's settings. Unless it is said below, a deep level stays put while those edges move, so its depth changes by that edge's shift.", "With r²SCAN+rVV10, VASP also relaxed the states that are stable or nearly so in a larger supercell, of 96 atoms whose images lie 14.2 Å apart, and corrected them likewise. That changed their energies by +0.01 eV at +3, +0.01 eV at +2, −0.01 eV at +1, +0.02 eV at 0, −0.02 eV at 0 with the hole trapped and −0.04 eV at −1. The results include those changes, while the structures and the relaxation that follows a capture are the first cell's. Any other charge takes the change of the nearest one that was repeated without a trapped carrier. Counting from the valence-band top, the first cell alone gave (0/−1) at 0.55 eV.", "At the level (0/−1) the hole is localised on a single N (one with 2 Mg and 2 Zn neighbours). Its energy is taken from the orbital that it empties, in the distorted cell with that orbital filled, since r²SCAN would spread it out, and moves with the valence-band top from r²SCAN to HSE06. It isn't known whether the defect can turn positive, since no starting structure put a second hole into the first one's distortion.", "At a charge of −1, it has 2 Zn at 1.96 Å and 2 Mg at 2.03 Å, where Se had 2 Zn at 2.46 Å and 2 Mg at 2.55 Å. At a charge of 0 the defect has the localised hole. 44% of its orbital is on one N. The N's 2 bonds to Zn, of 1.96 Å, lengthen by 0.02 Å, and its 2 bonds to Mg, of 2.03 Å, lengthen by 0.11 Å.", "At a charge of +1 it or the atoms near it can rearrange, but the best such structure that was found misses being stable by 0.01 eV where it comes nearest: it has 1 Se at 1.99 Å, 1 Zn at 2.01 Å and 2 Mg at 2.06 Å, where Se had 2 Zn at 2.46 Å and 2 Mg at 2.55 Å (of which 1 Zn is now 4.44 Å away), and lies 1.3 Å off the site, and one Se atom has moved 1.1 Å towards the defect's site.", "These energies put the crystal 29 meV per atom above its competing phases of other formulas, which is within the functional's error, so it is taken as level with them, which narrows the chemical potentials' range or fixes them.", "The following capture's numbers are only for information, and aren't settled, since the carrier is loosely trapped, and in an earlier test in GaN such a one's emission came out 0.8 eV too low, or 23% of its gap. At a charge of 0 the defect can capture an electron from the conduction-band bottom, which frees 2.41 eV. The atoms then move, by 1.6 amu^½ Å in mass-weighted distance, and give 0.30 eV to phonons, so the emission peaks at 2.12 eV. Of that relaxation, 0.12 eV is the correction for the cell's size, mostly for the ions' polarisation beyond it. The motion and its forces are only those within the cell. By the forces that set off that motion, the phonons' mean energy is 42 meV, and so the Huang–Rhys factor is 7.1. That makes the band 0.26 eV wide at half its height in the cold, and 0.32 eV at 300 K. The two states' parabolas cross 3.8 eV up, which is the classical barrier to capture without light. Any error in HSE06's gap passes into these energies.", "N₂ is taken as no richer than at 1000 K and 1 bar, and all else is at 0 K.", "In GaN, two holes that spread as far over their neighbours as this one still came out about 0.2 eV too deep, or 6% of its gap, in the larger supercell. HSE06 often makes so wide a gap too narrow, by a few tenths of an eV or, in the widest, by over 2 eV, so levels may lie further from one edge or both than is given, and one just inside the true gap may be missed. The edges' error also passes into the formation energies of charged states, and of those with a shallow or localised carrier.", "The chemical potentials rest on energies at 0 K in r²SCAN+rVV10, by our DFT code, of the elements, the host and any competing phases, each relaxed within its symmetry and searched for lower magnetic states in small cells. Those phases were picked from lists of known and predicted crystals by earlier calculations and learned potentials' estimates, so one may have been missed. Unmeasured cells that seem to be only the host with a little of the guest weren't counted."], "on HSE06": ["Our DFT code then relaxed the perfect cell and six of the defect's structures in HSE06, on the same lattice but without dispersion forces. The perfect cell's atoms moved by up to 0.01 Å, which gained 0.00 eV, and the defect's structures were given the same moves beforehand. The valence-band top and the gap of 2.94 eV are HSE06's by our DFT code for the crystal's own cell, whose atoms were relaxed likewise, but on a k-mesh and with its symmetry kept. That hardly changed the gap.", "At each structure's end our DFT code searched for a lower electronic state, with the net spin free. The atoms were held in that search, so it can miss a state that is lower only once they have moved. For the states that count it found none more than 0.03 eV lower.", "With r²SCAN+rVV10, VASP also relaxed the states that are stable or nearly so in a larger supercell, of 96 atoms whose images lie 14.2 Å apart, and corrected them likewise. That changed their energies by +0.01 eV at +3, +0.01 eV at +2, −0.01 eV at +1, −0.02 eV at 0 and −0.04 eV at −1. HSE06 wasn't run in that cell, and its energies at those charges are given the same changes. Any other charge takes the change of the nearest one that was repeated without a trapped carrier. Where its own hole is spread and not trapped, that state takes the change of the one without it.", "As the Fermi level rises through the gap, the defect's charge goes from +1 to −1. (+1/−1) lies 0.39 eV above the valence-band top and 2.55 eV below the conduction-band bottom. It takes more than one electron at once, but there the charge 0 lies 0.02 eV higher, so near that a negative U isn't shown.", "Counting from the valence-band top, the study from r²SCAN+rVV10's energies, in the same gap, has (0/−1) at 0.53 eV. That study's energy at a charge of 0 isn't plain r²SCAN's, whose self-interaction tends to spread a carrier. The trapped hole's energy is taken from its orbital, as calculated in the same structure without that carrier.", "At a charge of −1, it has 2 Zn at 1.96 Å and 2 Mg at 2.03 Å, where Se had 2 Zn at 2.47 Å and 2 Mg at 2.55 Å. At a charge of +1, it has 1 Se at 1.98 Å, 1 Zn at 2.01 Å and 2 Mg at 2.05 Å, where Se had 2 Zn at 2.47 Å and 2 Mg at 2.55 Å (of which 1 Zn is now 4.43 Å away), and lies 1.3 Å off the site, and one Se atom has moved 1.2 Å towards the defect's site.", "At a charge of +3 it can rearrange, but the best such structure that was found misses being stable by 0.05 eV where it comes nearest: it has 1 Se at 1.86 Å, 2 Mg at 2.04 to 2.11 Å and 1 Zn at 2.04 Å, where Se had 2 Zn at 2.47 Å and 2 Mg at 2.55 Å (of which 1 Zn is now 4.27 Å away), and lies 1.1 Å off the site, and one Se atom has moved 1.7 Å towards the defect's site, and two Se have formed a bond of 2.38 Å.", "The defect's own relaxation in HSE06 gained 0.02 eV at +3, 0.02 eV at +2, 0.01 eV at +1, 0.01 eV at 0 and 0.00 eV at −1. With self-interaction taken out, the study in r²SCAN traps a hole 0.53 eV from the valence-band top, at a charge of 0. Methods can differ by half an eV or more on such a carrier, even on one structure.", "The following capture's numbers are only for information, and aren't settled, since one of its two states isn't counted as stable. At a charge of 0 the defect can capture an electron from the conduction-band bottom, which frees 2.57 eV. The atoms then move, by 10.5 amu^½ Å in mass-weighted distance, and give 2.09 eV to phonons, so the emission peaks at 0.48 eV. Of that relaxation, 0.18 eV is the correction for the cell's size, mostly for the ions' polarisation beyond it. The motion and its forces are only those within the cell. Any error in HSE06's gap passes into these energies. So this capture's relaxation may include a step from one well to another, which one pair of parabolas doesn't describe, and no phonon energy, Huang–Rhys factor, barrier or width is given. This capture is at the level (0/−1), 0.37 eV above the valence-band top and 2.57 eV below the conduction-band bottom. That isn't among the levels above, since the state at a charge of 0 misses being stable by 0.02 eV where it comes nearest. In that state, with one unpaired electron and 81% of the atoms' spin on one N, it has 1 Zn at 1.93 Å and 2 Mg at 2.03 Å, where Se had 2 Zn at 2.47 Å and 2 Mg at 2.55 Å (of which 1 Zn is now 3.69 Å away), and lies 0.6 Å off the site.", "No starting structure put a second hole into the first one's distortion, so a state with two may lie lower than any here, which would deepen its level or add one.", "HSE06 often makes so wide a gap too narrow, by a few tenths of an eV or, in the widest, by over 2 eV, so levels may lie further from one edge or both than is given, and one just inside the true gap may be missed."], "on DD-RSH-CAM": ["Our DFT code then relaxed the perfect cell and six of the defect's structures in DD-RSH-CAM, on the same lattice but without dispersion forces. The perfect cell's atoms moved by up to 0.02 Å, which gained 0.04 eV, and the defect's structures were given the same moves beforehand. The valence-band top and the gap of 3.75 eV are DD-RSH-CAM's by our DFT code for the crystal's own cell, whose atoms were relaxed likewise, but on a k-mesh and with its symmetry kept. That widened the gap by 0.01 eV. DD-RSH-CAM's share of exact exchange falls from 100% at short range to 19% at long range, which is the inverse of the crystal's electronic permittivity, and is half way between at 0.4 Å.", "At each structure's end our DFT code searched for a lower electronic state, with the net spin free. The atoms were held in that search, so it can miss a state that is lower only once they have moved. For the states that count it found none more than 0.03 eV lower.", "With r²SCAN+rVV10, VASP also relaxed the states that are stable or nearly so in a larger supercell, of 96 atoms whose images lie 14.2 Å apart, and corrected them likewise. That changed their energies by +0.01 eV at +3, +0.01 eV at +2, −0.01 eV at +1, −0.02 eV at 0 and −0.04 eV at −1. DD-RSH-CAM wasn't run in that cell, and its energies at those charges are given the same changes. Any other charge takes the change of the nearest one that was repeated without a trapped carrier. Where its own hole is spread and not trapped, that state takes the change of the one without it.", "As the Fermi level rises through the gap, the defect's charge goes from +3 to +1, then 0, then −1. (+3/+1) lies 0.36 eV above the valence-band top and 3.40 eV below the conduction-band bottom. It takes more than one electron at once, but there the charge +2 lies 0.06 eV higher, so near that a negative U isn't shown. (+1/0) lies 0.61 eV above the valence-band top and 3.15 eV below the conduction-band bottom. (0/−1) lies 0.95 eV above the valence-band top and 2.80 eV below the conduction-band bottom.", "Counting from the valence-band top, the study from r²SCAN+rVV10's energies, in HSE06's gap of 2.9 eV, has (0/−1) at 0.53 eV. That puts (0/−1) 2.41 eV below HSE06's conduction-band bottom. That study's energy at a charge of 0 isn't plain r²SCAN's, whose self-interaction tends to spread a carrier. The trapped hole's energy is taken from its orbital, as calculated in the same structure without that carrier.", "At a charge of −1, it has 2 Zn at 1.97 Å and 2 Mg at 2.02 Å, where Se had 2 Zn at 2.47 Å and 2 Mg at 2.54 Å. At a charge of 0, with one unpaired electron and 84% of the atoms' spin on one N, it has 1 Zn at 1.95 Å and 2 Mg at 2.02 Å, where Se had 2 Zn at 2.47 Å and 2 Mg at 2.54 Å (of which 1 Zn is now 3.67 Å away), and lies 0.6 Å off the site. At a charge of +1, it has 1 Se at 1.96 Å, 1 Zn at 2.02 Å and 2 Mg at 2.04 Å, where Se had 2 Zn at 2.47 Å and 2 Mg at 2.54 Å (of which 1 Zn is now 4.43 Å away), and lies 1.3 Å off the site, and one Se atom has moved 1.2 Å towards the defect's site. At a charge of +3, it has 1 Se at 1.84 Å, 2 Mg at 2.03 to 2.10 Å and 1 Zn at 2.05 Å, where Se had 2 Zn at 2.47 Å and 2 Mg at 2.54 Å (of which 1 Zn is now 4.29 Å away), and lies 1.1 Å off the site, and one Se atom has moved 1.7 Å towards the defect's site, and two Se have formed a bond of 2.35 Å.", "The defect's own relaxation in DD-RSH-CAM gained 0.03 eV at +3, 0.03 eV at +2, 0.01 eV at +1, 0.01 eV at 0 and 0.00 eV at −1. With self-interaction taken out, the study in r²SCAN traps a hole 0.53 eV from the valence-band top, at a charge of 0. Methods can differ by half an eV or more on such a carrier, even on one structure.", "At a charge of 0 the defect can capture an electron from the conduction-band bottom, which frees 2.80 eV. The atoms then move, by 10.5 amu^½ Å in mass-weighted distance, and give 2.23 eV to phonons, so the emission peaks at 0.57 eV. Of that relaxation, 0.18 eV is the correction for the cell's size, mostly for the ions' polarisation beyond it. The motion and its forces are only those within the cell. Any error in DD-RSH-CAM's gap passes into these energies. So this capture's relaxation may include a step from one well to another, which one pair of parabolas doesn't describe, and no phonon energy, Huang–Rhys factor, barrier or width is given. By these energies so much of what the capture frees goes to phonons that it would hardly give light, so its peak is only for information. This hybrid's light, as it's calculated here, wasn't checked against measurement.", "No starting structure put a second hole into the first one's distortion, so a state with two may lie lower than any here, which would deepen its level or add one."]}, "run_times": ["HSE06 single point, with a search for lower states, in our DFT code, 2 runs (48 atoms): 239 to 272 s each on 8 vCPUs (AMD EPYC, Intel Xeon).", "HSE06 relaxation, with a search for lower states, in our DFT code, 7 runs (48 atoms): 177 to 1,479 s each on 8 vCPUs (AMD EPYC).", "HSE06 band edges of the host in our DFT code, 2 runs (4 atoms): 20 to 21 s each on 16 vCPUs (AMD EPYC).", "HSE06 relaxation of the host's own cell in our DFT code (4 atoms): 27 s on 8 vCPUs (Intel Xeon).", "DD-RSH-CAM single point, with a search for lower states, in our DFT code, 2 runs (48 atoms): 329 to 420 s each on 8 vCPUs (AMD EPYC, Intel Xeon).", "DD-RSH-CAM relaxation, with a search for lower states, in our DFT code, 7 runs (48 atoms): 319 to 2,197 s each on 8 vCPUs (AMD EPYC, Intel Xeon).", "DD-RSH-CAM band edges of the host in our DFT code, 2 runs (4 atoms): 14 to 24 s each on 16 vCPUs (AMD EPYC, Intel Xeon).", "DD-RSH-CAM relaxation of the host's own cell in our DFT code (4 atoms): 16 s on 8 vCPUs (Intel Xeon).", "HSE06 single point of a reference in our DFT code, 2 runs (2 to 3 atoms): 8 to 26 s each on 8 vCPUs (AMD EPYC).", "r²SCAN+rVV10 single point, with a search for lower states, in our DFT code, 3 runs (48 atoms): 47 to 88 s each on 8 vCPUs (AMD EPYC, Intel Xeon).", "r²SCAN+rVV10 single point of a reference in our DFT code, 2 runs (2 to 3 atoms): 3 to 6 s each on 8 vCPUs (AMD EPYC, Intel Xeon)."]}